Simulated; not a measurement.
{"formula": "CuCrO2", "space_group": "R-3m", "property": "the electronic and static permittivities, Born charges and optical vibrations at Γ", "method": {"name": "the dielectric response, starting from the crystal as relaxed in r²SCAN+D3", "program": "our DFT code", "run_in": "PBEsol+U", "as_run": ["Perturbation theory here doesn't take r²SCAN+D3 with spin, so the crystal was relaxed again in PBEsol+U, with a U of 2.8 eV on Cr. Its cell is then 1.0% larger, and its gap on the k-mesh is 1.75 eV."], "in_general": "Perturbation theory gives the electronic permittivity and Born charges, without dispersion corrections. Where it can't take the ground state's functional, the crystal is relaxed in another. Harmonic vibrations give the ions' part. Against measurements, r²SCAN's electronic permittivity was typically 5% off (HSE06's 2%), at worst 31% high or 66% low, and the top frequency 3%. Across 120 crystals, r²SCAN's static permittivity was typically 4% off below 20, and 21% above. Our DFT code gives the electrons' response and force constants. A repeat uses VASP. Our own scripts take slopes where VASP gives only forces or Berry phases, impose symmetry and sum rules, find the modes, and apply Gonze and Lee's formulas.", "caveats": ["In our tests on other crystals, without a U, PBEsol's electronic permittivity was typically 10% above measurement, and more at narrow gaps."]}, "notes": ["Our DFT code calculated the response to a field and the vibrations at Γ by perturbation theory in PBEsol+U, for the relaxed crystal, in its magnetic order and averaged over that order's domains."], "structure": {"cell": {"a": 2.943, "c": 17.115}, "sites": [["Cu", "3a", 0, 0, 0], ["Cr", "3b", 0, 0, 0.5], ["O", "6c", 0, 0, 0.1071]], "relaxed_in": "r²SCAN+D3", "starting_structure": "a measured one from the Crystallography Open Database"}, "values": {"electronic_permittivity": 7.63, "static_permittivity": 10.3, "refractive_index": 2.762, "birefringence": 0.266, "lowest_optical_vibration_at_Γ_in_cm⁻¹": 144, "highest_vibration_at_Γ_without_the_longitudinal_shift_in_cm⁻¹": 690, "highest_vibration_at_Γ_with_the_longitudinal_shift_in_cm⁻¹": 743}, "notes_on_the_results": {"notes": ["Perturbation theory here doesn't take r²SCAN+D3 with spin, so the crystal was relaxed again in PBEsol+U, with a U of 2.8 eV on Cr. Its cell is then 1.0% larger, and its gap on the k-mesh is 1.75 eV. In our tests on other crystals, without a U, PBEsol's electronic permittivity was typically 10% above measurement, and more at narrow gaps.", "Electronic permittivity ε∞, with the ions held: 8.11 in the plane of a and b and 6.67 along c, with a mean of 7.63. Well below the gap and above the vibrations, the mean gives a refractive index of 2.762, and the birefringence is 0.266, with the lower index for a field along c.", "Born charges in e, as means over directions: Cu +0.84 (principal values +0.56, +0.56 and +1.38), Cr +3.05 (principal values +1.96, +3.59 and +3.59), O −1.94 (principal values −2.08, −2.08 and −1.67).", "Static permittivity, with the ions free and the cell held: 11.5 in the plane of a and b and 7.78 along c, with a mean of 10.3. Of the 2.65 that the ions add to the mean, 2.28 comes from the vibration at 514 cm⁻¹ (kinetic energy 67% O and 32% Cr) and 0.36 from that at 690 cm⁻¹ (78% O, 11% Cr and 11% Cu). The polar vibrations' mean frequency, weighted by what each adds and taken over inverse squares, is 530 cm⁻¹.", "Optical vibrations at Γ, without the longitudinal shift, in cm⁻¹: 144* (×2), 377*, 453 (×2), 514* (×2), 686, 690*. Those marked * are infrared-active. The lowest one's kinetic energy is 56% Cu, 33% Cr and 11% O, and the highest one's 78% O, 11% Cr and 11% Cu. With the field that a long polar wave brings, the highest frequency in any direction is 743 cm⁻¹."]}, "run_times": {"this_calculation": ["Our DFT code, PBEsol+U single point (16 atoms, 60 k-points, spin-polarised): 46 s on 4 vCPUs (Intel Xeon).", "Our DFT code, PBEsol+U single point (16 atoms, 240 k-points, spin-polarised): 15 s on 16 vCPUs (AMD EPYC).", "Our DFT code, PBEsol+U relaxation (16 atoms, 60 k-points, spin-polarised, 6 steps): 41 s on 16 vCPUs (AMD EPYC).", "Our DFT code, PBEsol+U single point with band energies, 3 runs (16 atoms, 240 k-points, spin-polarised): from 35 s (bands at 27 k-points) to 60 s (bands at 127 k-points) on 16 vCPUs (Intel Xeon), summing to 2.4 min.", "Our DFT code, PBEsol+U DFPT Γ-point phonons, permittivity and Born charges with their ground state (16 atoms, 90 k-points, 384-point k-mesh for the field's response in a reduced basis, spin-polarised): 5.6 min on 32 vCPUs (AMD EPYC).", "Together these used 3.9 vCPU-hours."]}}